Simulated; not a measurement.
{"formula": "C10H16N2O3S4", "space_group": "C2/c", "property": "Bader charges", "method": {"name": "r²SCAN+rVV10, with Bader's analysis of the density", "program": "our DFT code", "known_error": "In our tests on over 100 crystals, our DFT code's and VASP's mean charges of an element differed by 0.01 e in the median, and by about 0.3 e at most, in perchlorates, where our DFT code's match a calculation with all the electrons."}, "notes": ["Sites are numbered by element in the order of the structure's list, and are given only where an element's atoms differ by 0.05 e or more.", "A Bader charge is not an oxidation state: in a salt it's usually smaller, and in an alloy it also counts how the atoms share the space.", "Our own script averages the atoms' charges, and gives any maximum of the density on a bond between two like atoms of a non-metal or metalloid to those atoms.", "The remaining notes are on the crystal's structure and ground state.", "In a crystal of molecules, the gap in r²SCAN+rVV10 was typically 35 to 45% narrower than by G₀W₀ in our tests."], "structure": {"cell": {"a": 24.985, "b": 3.951, "c": 14.796, "beta": 104.6}, "sites": [["C", "8f", 0.0712, 0.0185, 0], ["C", "8f", 0.1101, 0.1318, 0.0875], ["C", "8f", 0.1251, 0.3799, 0.2364], ["C", "8f", 0.1658, 0.0953, 0.1157], ["C", "8f", 0.2042, 0.0492, 0.5635], ["H", "8f", 0.0181, 0.2194, 0.1769], ["H", "8f", 0.0323, 0.1779, 0.7738], ["H", "8f", 0.0423, 0.1665, 0.5155], ["H", "8f", 0.0467, 0.229, 0.9632], ["H", "8f", 0.0935, 0.0999, 0.4539], ["H", "8f", 0.184, 0.0611, 0.489], ["H", "8f", 0.2175, 0.3047, 0.5874], ["H", "8f", 0.2416, 0.105, 0.073], ["O", "4e", 0, 0.9723, 0.25], ["O", "8f", 0.0344, 0.3741, 0.1365], ["N", "8f", 0.0891, 0.2892, 0.1555], ["S", "8f", 0.1114, 0.4255, 0.8284], ["S", "8f", 0.1898, 0.2517, 0.2289]], "relaxed_in": "r²SCAN+rVV10", "starting_structure": "a measured one from the Crystallography Open Database"}, "values": {"mean_charges_e": {"C": 0.05, "H": 0.2, "O": -0.92, "N": -0.75, "S": 0.14}, "charges_of_unlike_sites_e": {"C1": 0.0, "C2": 0.39, "C3": 0.03, "C4": -0.16, "C5": 0.01, "H1": 0.65, "H2": 0.6, "H3": 0.06, "H4": 0.06, "H5": 0.07, "H6": 0.06, "H7": 0.04, "H8": 0.04, "O1": -1.24, "O2": -0.76, "S1": 0.01, "S2": 0.28}, "mean_basin_volumes_Å3": {"C": 9.6, "H": 5.2, "O": 15.3, "N": 9.7, "S": 27.1}}, "ground_state": {"method": "r²SCAN+rVV10", "program": "our DFT code", "energy_above_hull_meV_per_atom": 243, "magnetic_order": "none"}, "notes_on_the_results": {"notes": ["The remaining notes are on the crystal's structure and ground state.", "Its volume ends 9% smaller than in the measured structure from which it began. The calculation leaves out thermal and zero-point expansion."]}, "run_times": {"this_property": ["Our DFT code, r²SCAN+rVV10 single point with Bader charges (70 atoms, 60 k-points): 49 s on 16 vCPUs (Intel Xeon)."]}}